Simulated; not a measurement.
{"formula": "Sm3CuSiS7", "space_group": "P6_3", "property": "orbital make-up of the electronic states", "method": {"name": "r²SCAN, with Löwdin's projections of the states", "program": "our DFT code", "known_error": "In our tests on 61 crystals, our DFT code and VASP agreed within 0.05 eV on a centre and 1 point on a share nine times in ten, but another choice of orbitals often changes a share by 10 to 60% of itself, and typically moves a centre by 0.1 eV, or by 0.3 for an early metal's d and 0.7 for a metal's p."}, "notes": ["Our DFT code projects the states on free atoms' orbitals, made orthogonal by Löwdin's method, and our own script averages over energy, so counts and shares are approximate.", "A shell's centre is the mean energy of the middle 80% of its filled states, over all its element's atoms, and its marks are the means around their 10% and 90% points. Its count includes its share of the bonds, so a formally empty shell has one too.", "Energies are from the valence-band top, and states are counted down to −12 eV, or −17 for Sm 5d, Si 3p and S 3p. A shell may have gaps between its marks, so its centre is a mean and needn't be a level. Weight in a distant band can pull a mark far out, and the centre too.", "The shares of the highest filled and the lowest empty state are means over any states that are degenerate with them. Those within 0.3 eV can differ, since a flatter band nearby can outweigh that state.", "The rest of the states lies in shells that aren't named, such as most elements' outer s, or in no orbital, as between the atoms. Most metals' empty p shells aren't projected on, so their neighbours' counts and shares take in part of that weight.", "The d shell of Sm is wide enough to take in part of the neighbours' states, so its weight in the filled states can be too high.", "The remaining notes are on the crystal's structure and ground state.", "Sm is calculated as trivalent, with its 4f electrons held in the core, so their moment and levels are left out. Its PAW file is pslibrary's, regenerated with an added f projector that was set by agreement with VASP.", "Sm's empty 4f level may really lie below the conduction band, and narrow the gap.", "r²SCAN puts Cu's and Ag's filled d levels too high, so such a compound's gap is typically 0.6 to 1.1 eV too narrow, and can close."], "structure": {"cell": {"a": 10.063, "c": 5.738}, "sites": [["Sm", "6c", 0.1257, 0.357, 0], ["Cu", "2a", 0, 0, 0.47], ["Si", "2b", "1/3", "2/3", 0.5881], ["S", "2b", "1/3", "2/3", 0.2222], ["S", "6c", 0.0892, 0.253, 0.4813], ["S", "6c", 0.1106, 0.5866, 0.7327]], "relaxed_in": "r²SCAN", "starting_structure": "a calculated one from the Materials Project"}, "values": {"filled_shells": {"Sm 5d": {"electrons_per_atom": 1.8, "centre_eV": null, "lower_mark_eV": null, "upper_mark_eV": -1.0}, "Cu 3d": {"electrons_per_atom": 9.7, "centre_eV": -1.7, "lower_mark_eV": -3.4, "upper_mark_eV": -0.4}, "Si 3p": {"electrons_per_atom": 2.2, "centre_eV": null, "lower_mark_eV": null, "upper_mark_eV": -3.1}, "S 3p": {"electrons_per_atom": 4.7, "centre_eV": -2.68, "lower_mark_eV": -4.9, "upper_mark_eV": -0.9}}, "shares_within_0.3_eV_of_the_valence_band_top_percent": {"S 3p": 57, "Cu 3d": 33, "Sm 5d": 7, "the rest": 3}, "shares_within_0.3_eV_of_the_conduction_band_bottom_percent": {"Sm 5d": 80, "S 3p": 6, "Si 3p": 3, "the rest": 12}, "shares_of_the_highest_filled_state_percent": {"S 3p": 64, "Cu 3d": 28, "Sm 5d": 5, "the rest": 3}, "shares_of_the_lowest_empty_state_percent": {"Sm 5d": 81, "S 3p": 3, "Si 3p": 3, "the rest": 12}}, "ground_state": {"method": "r²SCAN", "program": "our DFT code", "energy_above_hull_meV_per_atom": 0, "magnetic_order_without_4f_moments": "none"}, "notes_on_the_results": {"notes": ["Part of Sm 5d lies far down, among the s bands, which pull its lower mark down to −11.5 eV, and can pull its centre too, which comes out at −3.58 eV, so neither is given as a value.", "Part of Si 3p lies far down, among the s bands, which pull its lower mark down to −12.9 eV, and can pull its centre too, which comes out at −7.27 eV, so neither is given as a value."]}, "run_times": {"this_property": ["Our DFT code, r²SCAN single point with density of states (24 atoms, 45 k-points, 490-point k-mesh for the density of states): 59 s on 16 vCPUs (AMD EPYC)."]}}